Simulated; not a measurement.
{"formula": "Mg2C3", "space_group": "Pnnm", "property": "point defect", "of": {"defect": "Mg vacancy"}, "method": {"name": "HSE06 supercell at one k-point, with the atoms held where r²SCAN left them after a search in PBEsol, and corrected for its size", "program": "VASP 6.6.1, with our DFT code for the band gap and the permittivities, and pydefect 0.10.1 for the correction", "known_error": "This sort of defect wasn't checked systematically, but donors' levels deeper than 0.1 eV were 0.3 eV from measured ones on average, and anion vacancies' 0.5 eV."}, "notes": ["Charges from +2 to −2 were calculated, in a supercell of 80 atoms whose images lie 10.5 Å apart. There, at one mean-value k-point, away from Γ, VASP relaxed twelve defect structures with PBEsol, and then, with r²SCAN, the best at each charge that the defect held. A relaxation stops, often at its first step in the second functional, once it is predicted to gain under 4 meV more in the first or 8 meV in the second, and that gain is counted. One that runs out of steps may have up to 50 meV left. The size correction (after Kumagai and Oba) uses a static permittivity of 6.7 to 14.2 by axis.", "Each charge's spin was chosen at a k-point that splits degenerate levels, and in PBEsol unless another came close there, so a higher one may be the true one.", "The remaining notes are on the crystal's structure and ground state.", "The gap in r²SCAN is typically 20 to 30% too narrow, by our tests."], "caution": "Some of these results are doubtful; see the notes after them.", "structure": {"cell": {"a": 5.264, "b": 6.401, "c": 3.718}, "sites": [["Mg", "4g", 0.3917, 0.2089, 0], ["C", "2a", 0, 0, 0], ["C", "4g", 0.207, 0.8827, 0]], "relaxed_in": "r²SCAN", "starting_structure": "a calculated one from the Materials Project"}, "values": {"host_band_gap_eV": 2.42, "stable_charges": null, "transition_levels": [{"charges": "0/-2", "above_valence_band_eV": null, "below_conduction_band_eV": null}]}, "ground_state": {"method": "r²SCAN", "program": "our DFT code", "energy_above_hull_meV_per_atom": 59, "magnetic_order": "none"}, "notes_on_the_results": {"notes": ["VASP then ran HSE06 on two of the defect's structures and on the perfect cell, with the atoms held. Those are the states that were stable in r²SCAN or might become so, and the hybrid hasn't tested any other charge. The valence-band top is the perfect cell's highest level, moved by r²SCAN's step from its k-point to the true top, and the gap of 2.4 eV is HSE06's by our DFT code.", "The study in r²SCAN has these doubts. A separate search, for the crystal's doping limits, found this defect lower, with a formation energy at the valence-band top of 4.77 eV at a charge of −1. So which charges are stable isn't settled, nor is any level or energy that this undercuts. Whether a charge more positive than −1 is stable isn't known, since that turns on an energy that this method can't give. The hybrid ran only on its structures, so a level beside a charge of 0, −1 and −2 isn't settled here either.", "As the Fermi level rises through the gap, the defect's charge seems to go from 0 to −2. (0/−2) isn't settled: at a charge of −1, its hole might trap itself in so polar a crystal, and no distortion that would trap it was calculated. The charge of 0 may not be stable at all, since the state at a charge of −1 may lie lower. No positive state was found to be stable in the gap.", "Counting from the valence-band top, the study from r²SCAN's energies, in the same gap, has (0/−2) unsettled at 0.50 eV. Not all of that study's levels are settled.", "At a charge of 0, with two unpaired electrons and 46% of the atoms' spin on seven C, its 5 nearest C (at first 2.19 to 2.46 Å away) move by up to 0.3 Å outwards. At a charge of −2, its 5 nearest C (at first 2.19 to 2.46 Å away) move by up to 0.3 Å outwards.", "At a charge of 0 a carrier has a wide orbital, which in so small a cell gains up to 0.13 eV too much by exchange with itself, so it may be bound that much less.", "These further numbers aren't settled. By HSE06's own states, at 0 and −2, (0/−2) lies 0.68 eV above the valence-band top. The energy of so spread a hole depends on the cell. At its one k-point, the perfect crystal's highest filled level lies 0.01 eV below the valence-band top, and the hole gains up to 0.13 eV by exchange with itself.", "In r²SCAN another spin lay about as low at a charge of 0. The hybrid wasn't run with that spin, so such a charge may be more stable than it seems here.", "HSE06 often makes so wide a gap too narrow, by a few tenths of an eV or, in the widest, by over 2 eV, so levels may lie further from one edge or both than is given, and one just inside the true gap may be missed."]}, "run_times": {"this_property": ["Our DFT code, r²SCAN single point (10 atoms, 72 k-points): 3 s on 4 vCPUs (AMD EPYC 9R45).", "Our DFT code, HSE06 single point with band energies (10 atoms, 90 k-points, bands at 3 k-points): 19 s on 16 vCPUs (AMD EPYC).", "Our DFT code, r²SCAN single point with band energies (10 atoms, 192 k-points, bands at 4 k-points): 8 s on 4 vCPUs (Intel Xeon Platinum 8259CL).", "Our DFT code, r²SCAN DFPT Γ-point phonons, permittivity and Born charges with their ground state (10 atoms, 120 k-points, further k-points of its own for the field's response): 36 s on 4 vCPUs (AMD EPYC).", "pydefect, finite-size charge corrections, 13 runs: 2 to 3 s each on 4 vCPUs, summing to 31 s.", "Its runs, timed or not, include those on the perfect crystal, and the semilocal search for the defect's structures."]}}